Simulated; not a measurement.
{"formula": "SrBiGaO5", "space_group": "C2/c", "property": "electronic permittivity and Born charges", "method": {"name": "HSE06 perturbation theory, with the ions held, on the structure from r²SCAN", "program": "dft", "known_error": "In our tests of HSE06 on 19 crystals without moments, the electronic permittivity was typically 2% from the measured one, and at worst 35% too low."}, "notes": ["The indices and the reflectance, at normal incidence, hold well below the gap and above the vibrations, and the polarisability is by Clausius and Mossotti's relation. A single permittivity is a mean over directions, and the single index and the reflectance follow from the mean electronic permittivity. The principal indices are listed lowest first, and the birefringence is their spread.", "Tensors have x along a and y in the plane of a and b, and a Born tensor is that of the atom at its site's listed position, with a row for each direction of the field. An element's sites are numbered in the structure's order.", "The structure's stability wasn't tested in HSE06.", "The values leave out spin–orbit coupling.", "The remaining notes are on the crystal's structure and ground state.", "The gap in r²SCAN is typically 20 to 30% too narrow, by our tests."], "values": {"electronic_permittivity": 3.96, "refractive_index": 1.99, "principal_refractive_indices": [1.964, 1.99, 2.011], "birefringence": 0.047, "reflectance_below_the_gap": 0.109, "electronic_polarisability_Å3_per_formula_unit": 13.7, "electronic_permittivity_tensor": [[3.9, 0, 0.07], [0, 3.96, 0], [0.07, 0, 4.01]], "born_charges_e": [{"site": "Sr", "mean": 2.54, "tensor": [[2.61, 0, 0.24], [0, 2.78, 0], [0.28, 0, 2.22]]}, {"site": "Bi", "mean": 4.91, "tensor": [[4.74, 0.09, -0.57], [0.44, 4.51, -0.15], [0.1, 0.58, 5.48]]}, {"site": "Ga", "mean": 3.06, "tensor": [[2.78, 0, 0.77], [0, 3.47, 0], [-0.38, 0, 2.95]]}, {"site": "O1", "mean": -2.14, "tensor": [[-1.59, 0, 0.84], [0, -1.83, 0], [0.74, 0, -2.99]]}, {"site": "O2", "mean": -2.08, "tensor": [[-1.84, 0.22, 0.11], [0.25, -2.42, -0.52], [0.18, -0.5, -1.96]]}, {"site": "O3", "mean": -2.11, "tensor": [[-2.42, -0.56, -0.75], [-0.48, -2.04, -0.32], [-0.55, -0.38, -1.87]]}]}, "structure": {"cell": {"a": 7.015, "b": 9.51, "c": 7.6, "beta": 114.2}, "sites": [["Sr", "4e", 0, 0.3388, 0.25], ["Bi", "4a", 0, 0, 0], ["Ga", "4e", 0, 0.6887, 0.25], ["O", "4e", 0, 0.083, 0.25], ["O", "8f", 0.1067, 0.2041, 0.6089], ["O", "8f", 0.1869, 0.4383, 0.9207]], "relaxed_in": "r²SCAN", "starting_structure": "a calculated one from the Alexandria database"}, "ground_state": {"method": "r²SCAN", "program": "dft", "energy_above_hull_meV_per_atom": 10, "magnetic_order": "none"}, "run_times": {"this_property": ["HSE06 single point (16 atoms, 3×3×3 k-mesh): 16 s on 16 vCPUs (AMD EPYC).", "HSE06 DFPT permittivity and Born charges with their ground state (16 atoms, 3×3×3 k-mesh, further k-points of its own for the field's response): 2.2 min on 16 vCPUs (AMD EPYC).", "Together these used 40 vCPU-minutes."]}}